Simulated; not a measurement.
{"formula": "MgZrCuAu", "space_group": "F-43m", "property": "relaxed structure and formation energy", "method": {"name": "r²SCAN", "program": "our DFT code", "known_error": "On alloys and other crystals with few anions or none in our tests, it missed measured formation enthalpies by 0.05 eV per atom and volumes by 1.5% on average. Its competing phases and elements may have used any of our builds. Put on one zero, their energies agreed within 0.13 meV per atom in nine of ten, but about one magnetic run in fifty ended in another state."}, "notes": ["A learned potential took the relaxation's first steps, and DFT finished it. No distortion of lower symmetry was looked for, except any that an order of spins or orbitals brings, so the crystal may be unstable against one.", "The values with spin–orbit coupling rest on a further run, with no atom moved. All the others leave it out. In our tests on six compounds, our DFT code and VASP differed by 0.01 eV per atom on average in the coupling's effect on the formation energy.", "The hull is built from a list of measured and predicted phases of these elements, in the same method. Most of those were relaxed by a learned potential and then loosely by DFT, which in a few left the potential's cell as it was.", "In our tests the cohesive energies of 22 transition metals missed by 0.4 eV per atom on average, and a compound carries its elements' errors in proportion.", "The states at the Fermi level are averaged over about 0.1 eV.", "The formation energy is relative to hcp Mg, ω-Zr (lower in r²SCAN than its usual form), fcc Cu and fcc Au.", "Our list of phases has no other structure of this formula, so none was compared."], "structure": {"cell": {"a": 6.534}, "sites": [["Mg", "4a", 0, 0, 0], ["Zr", "4b", 0.5, 0.5, 0.5], ["Cu", "4c", 0.25, 0.25, 0.25], ["Au", "4d", 0.75, 0.75, 0.75]], "relaxed_in": "r²SCAN", "before_relaxation": {"source": "a calculated one from the Open Quantum Materials Database", "space_group": "F-43m", "cell": {"a": 6.576}, "sites": [["Mg", "4a", 0, 0, 0], ["Zr", "4b", 0.5, 0.5, 0.5], ["Cu", "4c", 0.25, 0.25, 0.25], ["Au", "4d", 0.75, 0.75, 0.75]]}}, "values": {"formation_energy_eV_per_atom": -0.418, "energy_above_hull_meV_per_atom": 4, "cohesive_energy_eV_per_atom": 4.1, "band_gap_eV": 0.0, "states_at_fermi_level_per_eV_per_atom": 0.41, "unenhanced_sommerfeld_coefficient_mJ_per_K2_per_mol_of_atoms": 0.97, "density_g_per_cm3": 8.95, "volume_Å3_per_atom": 17.43, "magnetic_order": "none", "formation_energy_with_spin_orbit_eV_per_atom": -0.44, "band_gap_with_spin_orbit_eV": 0.0, "states_at_fermi_level_with_spin_orbit_per_eV_per_atom": 0.43, "dimensions_of_bonding": 3, "is_polar": false, "nearest_neighbours_Å": {"Mg–Au": 2.83, "Mg–Cu": 2.83, "Zr–Cu": 2.83}, "neighbours": {"Mg": "4 Cu at 2.83 Å, 4 Au at 2.83 Å and 6 Zr at 3.27 Å", "Zr": "4 Cu at 2.83 Å, 4 Au at 2.83 Å and 6 Mg at 3.27 Å", "Cu": "4 Mg at 2.83 Å, 4 Zr at 2.83 Å and 6 Au at 3.27 Å", "Au": "4 Mg at 2.83 Å, 4 Zr at 2.83 Å and 6 Cu at 3.27 Å"}, "lowest_mixture_of_other_formulas": [{"formula": "MgZrAu", "space_group": "P6_3/mmc", "share_of_atoms": 0.462, "formation_energy_eV_per_atom": -0.51, "structure_is_by_analogy": true}, {"formula": "Zr14Cu51", "space_group": "P-6", "share_of_atoms": 0.319, "formation_energy_eV_per_atom": -0.176, "structure_is_from": "the Materials Project"}, {"formula": "Mg5Au3", "space_group": "I4/mcm", "share_of_atoms": 0.11, "formation_energy_eV_per_atom": -0.542, "structure_is_from": "Alexandria"}, {"formula": "MgZrAu2", "space_group": "Fm-3m", "share_of_atoms": 0.11, "formation_energy_eV_per_atom": -0.644, "structure_is_from": "the Materials Project"}], "energy_above_that_mixture_meV_per_atom": 4}, "notes_on_the_results": {"notes": ["No lower state came from starting with parallel or opposed spins."]}, "run_times": {"relaxation_and_ground_state": ["The learned potential PET-MAD, first guess at the structure, which DFT may not use (4 atoms): 13 s on 4 vCPUs (AMD EPYC).", "Our DFT code, r²SCAN single point, 7 runs: from 5 s (4 atoms, 8×8×8 k-mesh, light settings) to 20 s (8 atoms, 256 k-points, spin-polarised, light settings) on 4 vCPUs (AMD EPYC), summing to 67 s.", "Our DFT code, r²SCAN relaxation, 2 runs (4 atoms): 8 s (8×8×8 k-mesh, 4 steps) and 17 s (15×15×15 k-mesh, 3 steps) on 4 vCPUs (AMD EPYC).", "Our DFT code, r²SCAN single point with band energies (4 atoms, 9×9×9 k-mesh, bands at 108 k-points): 11 s on 4 vCPUs (AMD EPYC).", "Our DFT code, r²SCAN single point with density of states (4 atoms, 2,000 k-points): 9 s on 4 vCPUs (AMD EPYC).", "Our DFT code, r²SCAN+SOC single point with density of states (4 atoms, 2,000 k-points): 11 s on 16 vCPUs (AMD EPYC).", "Together these used 11 vCPU-minutes."]}}